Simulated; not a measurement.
{"formula": "La8CoNi2Ru", "space_group": "P2/m", "property": "Bader charges", "method": {"name": "r²SCAN, with Bader's analysis of the density", "program": "our DFT code", "known_error": "In our tests on over 100 crystals, our DFT code's and VASP's mean charges of an element differed by 0.01 e in the median, and by about 0.3 e at most, in perchlorates, where our DFT code's match a calculation with all the electrons."}, "notes": ["Sites are numbered by element in the order of the structure's list, and are given only where an element's atoms differ by 0.05 e or more.", "A Bader charge is not an oxidation state: in a salt it's usually smaller, and in an alloy it also counts how the atoms share the space.", "Our own script averages the atoms' charges, and gives any maximum of the density on a bond between two like atoms of a non-metal or metalloid to those atoms.", "Electrons between the atoms, as in an electride, count as an atom's unless the density has a maximum there.", "The remaining notes are on the crystal's structure and ground state.", "r²SCAN puts the magnetic metals Cr, Fe and Co too low in energy beside many of their compounds, so one that has been made can seem unstable, most of all where that element is among its competing phases."], "values": {"mean_charges_e": {"La": 0.91, "Co": -1.76, "Ni": -1.74, "Ru": -2.05}, "charges_of_unlike_sites_e": {"La1": 0.88, "La2": 0.94, "La3": 0.91}, "mean_basin_volumes_Å3": {"La": 30.7, "Co": 27.9, "Ni": 30.6, "Ru": 34.7}}, "structure": {"cell": {"a": 6.439, "b": 8.438, "c": 6.804, "beta": 92.66}, "sites": [["La", "2m", 0.3709, 0, 0.2607], ["La", "2n", 0.3737, 0.5, 0.2603], ["La", "4o", 0.1365, 0.2439, 0.7785], ["Co", "1a", 0, 0, 0], ["Ni", "2l", 0.5, 0.2495, 0.5], ["Ru", "1b", 0, 0.5, 0]], "relaxed_in": "r²SCAN", "starting_structure": "a calculated one from the Alexandria database"}, "ground_state": {"method": "r²SCAN", "program": "our DFT code", "energy_above_hull_meV_per_atom": 69, "magnetic_order": "none"}, "run_times": {"this_property": ["Our DFT code, r²SCAN single point with Bader charges (12 atoms, 240 k-points): 37 s on 16 vCPUs (Intel Xeon)."]}}